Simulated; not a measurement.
{"formula": "CeRuSiH", "space_group": "P4/nmm", "property": "a calculation that gave no result", "of": {"calculation": "magnetocrystalline anisotropy", "settings": {"functional": "r2SCAN", "self-consistent": false}}, "method": {"name": "magnetocrystalline anisotropy, for the crystal as relaxed in r²SCAN", "program": "dft"}, "notes": ["The remaining notes are on the crystal's structure and ground state.", "r²SCAN leaves the 4f electron of trivalent Ce at the Fermi level, which can make an insulator a metal. A partly filled 4f shell has several states in r²SCAN, and a calculation can end in one that is up to 0.1 eV per atom above the lowest.", "r²SCAN can give a metal moments that are too large, or that the real one lacks, and can choose the wrong order."], "structure": {"origin_choice": 2, "cell": {"a": 4.181, "c": 7.414}, "sites": [["Ce", "2c", 0.25, 0.25, 0.3302], ["Ru", "2a", 0.75, 0.25, 0], ["Si", "2c", 0.25, 0.25, 0.8498], ["H", "2b", 0.75, 0.25, 0.5]], "relaxed_in": "r²SCAN", "starting_structure": "a calculated one from the Materials Project"}, "ground_state": {"method": "r²SCAN", "program": "dft", "energy_above_hull_meV_per_atom": 15, "magnetic_order": "antiferromagnetic"}, "notes_on_the_results": {"notes": ["The anisotropy is not settled, since the spins' response to spin–orbit coupling could not be solved."]}, "run_times": {"this_calculation": ["r²SCAN single point with force-theorem magnetic anisotropy, stopped by an error (16 atoms, 180 k-points, spin-polarised): 93 s on 16 vCPUs (AMD EPYC)."]}}